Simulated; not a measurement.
{"formula": "Lu", "space_group": "R-3m", "property": "magnetic ground state among collinear orders", "method": {"name": "r²SCAN", "program": "dft", "known_error": "On metals with no moment on V to Ni or in an f shell in our tests, it told rightly whether a magnet has a net moment or is an antiferromagnet in 4 of 7, gave moments to 7 of 18 that have no magnetic order, and made weak magnets' moments several times too large. Its competing phases and elements may have used any of our builds. Put on one zero, their energies agreed within 0.13 meV per atom in nine of ten, but about one magnetic run in fifty ended in another state."}, "notes": ["The moments are spins alone, and a site's is that within a sphere whose radius is about 0.4 of its atom's shortest bond.", "A label such as Lu2 counts that element's sites, in the structure's order.", "A real form can lie above another if it is made at high pressure or temperature. DFT can also misrank two forms, as r²SCAN puts rutile above anatase, and hcp Co above bcc.", "r²SCAN can give a metal moments that are too large, or that the real one lacks, and can choose the wrong order."], "caution": "Some of these results are doubtful; see the notes after them.", "values": {"magnetic_order": "antiferromagnetic", "kind_of_order_is_decided_in_this_method": true, "net_moment_μB_per_formula_unit": 0.0, "site_moments_μB": {"Lu2": [0.25, -0.25]}, "list_of_orders": [{"order": "the ground state's order (spins opposed in all of the Lu2–Lu2 pairs at 3.43 Å and none at 3.47 Å)", "energy_meV_per_magnetic_atom": -18.2}, {"order": "parallel spins (0.3 μB on Lu)", "energy_meV_per_magnetic_atom": 0}, {"order": "spins opposed in all of the Lu2–Lu2 pairs at 3.43 Å, none at 3.47 Å and all of the Lu1–Lu2 pairs at 5.61 Å", "energy_meV_per_magnetic_atom": 4.6}]}, "structure": {"cell": {"a": 3.466, "c": 25.128}, "sites": [["Lu", "3a", 0, 0, 0], ["Lu", "6c", 0, 0, 0.2221]], "relaxed_in": "r²SCAN", "starting_structure": "a calculated one from the Materials Project"}, "ground_state": {"method": "r²SCAN", "program": "dft", "energy_above_hull_meV_per_atom": 14}, "notes_on_the_results": {"notes": ["By their coarse meshes of k-points, the list's energies can be several meV off.", "Another structure of this formula, a measured one (COD 1538083) in space group P6_3/mmc, lies 14 meV per atom below the crystal.", "Spins are opposed in all of the Lu2–Lu2 pairs at 3.43 Å and in none at 3.47 Å. The spins form alternating (001) layers, 2.8 to 5.6 Å apart.", "This is the lowest state found from seven collinear starts. The list's distances and energies, per magnetic atom, are from rougher runs with fewer k-points, on the structure relaxed from parallel spins. With the two compared states relaxed and with the full k-points, this state lies 21 meV per magnetic atom below parallel spins. The list leaves out the state without moments, which lies at +28. The atoms that count as magnetic here are 2/3 of the Lu."]}}